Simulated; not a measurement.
{"formula": "C40H24F4N2O8Rh2", "space_group": "P-1", "property": "spin–orbit splittings at the band edges", "method": {"name": "r²SCAN with spin–orbit coupling", "program": "dft", "known_error": "In our tests on 11 semiconductors with no atom heavier than tellurium, r²SCAN's split-off energies were typically 5% under the measured ones (in Carrier and Wei, arXiv:cond-mat/0403409), while its gaps are usually too narrow, and its spin splittings have had only one test against measurement (Sakano et al., arXiv:1205.3005)."}, "notes": ["The bands, and so the gap, were made self-consistent with spin–orbit coupling, with no atom moved.", "The crystal has an inversion, which with time reversal keeps every level twofold, so no band's spins are split.", "Coordinates of k are in the reciprocal axes of the conventional cell."], "caution": "The crystal's structure or ground state is in some doubt; see the notes after the results.", "structure": {"cell": {"a": 9.747, "b": 10.83, "c": 11.181, "alpha": 66.22, "beta": 66.35, "gamma": 65.05}, "sites": [["N", "2i", 0.1508, 0.4694, 0.0141], ["H", "2i", 0.0143, 0.8496, 0.1302], ["H", "2i", 0.0999, 0.4497, 0.5734], ["H", "2i", 0.1458, 0.9165, 0.8149], ["H", "2i", 0.1405, 0.4847, 0.2446], ["H", "2i", 0.2483, 0.0736, 0.6635], ["H", "2i", 0.276, 0.1501, 0.1417], ["H", "2i", 0.2606, 0.2276, 0.4252], ["H", "2i", 0.2964, 0.7456, 0.6154], ["H", "2i", 0.3631, 0.3826, 0.6041], ["H", "2i", 0.3058, 0.9053, 0.3775], ["H", "2i", 0.3856, 0.3854, 0.814], ["H", "2i", 0.4357, 0.9198, 0.0835], ["Rh", "2i", 0.3818, 0.4826, 0.0085], ["C", "2i", 0.0189, 0.9574, 0.8341], ["C", "2i", 0.0171, 0.5095, 0.1105], ["C", "2i", 0.0257, 0.5136, 0.2325], ["C", "2i", 0.0585, 0.1221, 0.1697], ["C", "2i", 0.0703, 0.9153, 0.1338], ["C", "2i", 0.1082, 0.4504, 0.667], ["C", "2i", 0.1357, 0.4573, 0.9048], ["C", "2i", 0.2209, 0.0829, 0.1392], ["C", "2i", 0.2581, 0.4127, 0.6841], ["C", "2i", 0.2343, 0.8711, 0.1042], ["C", "2i", 0.2716, 0.4146, 0.8002], ["C", "2i", 0.3085, 0.9556, 0.1065], ["C", "2i", 0.3473, 0.113, 0.6011], ["C", "2i", 0.33, 0.7357, 0.0687], ["C", "2i", 0.3544, 0.1991, 0.4692], ["C", "2i", 0.3948, 0.7865, 0.5539], ["C", "2i", 0.3994, 0.8745, 0.4224], ["C", "2i", 0.4713, 0.077, 0.6522], ["C", "2i", 0.4828, 0.25, 0.391], ["C", "2i", 0.4886, 0.3416, 0.2499], ["O", "2i", 0.257, 0.6659, 0.063], ["O", "2i", 0.3794, 0.3617, 0.2032], ["O", "2i", 0.3984, 0.6065, 0.8135], ["O", "2i", 0.4781, 0.6992, 0.0467], ["F", "2i", 0.0292, 0.7573, 0.7943], ["F", "2i", 0.465, 0.9911, 0.7797]], "relaxed_in": "r²SCAN+rVV10", "starting_structure": "a measured one from the Crystallography Open Database"}, "values": {"r²SCAN_gap_without_the_coupling_eV": 1.04, "r²SCAN_gap_with_the_coupling_eV": 1.0, "valence_top_at": "Γ", "conduction_bottom_at": "zone-boundary point k = (0, 0.5, 0)", "valence_spin_splitting_meV": 0, "valence_spin_splitting_coefficient_α_eV_Å": 0, "conduction_spin_splitting_meV": 0, "conduction_spin_splitting_coefficient_α_eV_Å": 0}, "ground_state": {"method": "r²SCAN+rVV10", "program": "dft", "energy_above_hull_meV_per_atom": 264, "magnetic_order": "none"}, "notes_on_the_results": {"notes": ["Without the coupling, the valence edge at Γ has three levels within 229 meV. With it, the second pair of levels there lies 214 meV lower than the first, and the third 268 meV lower. The closest fit to one threefold level has a split-off energy of 134 meV, with the reverse of the coupling's sign in p orbitals. That doesn't count as a value, since the fit misses one of the levels by 24 meV.", "Without the coupling, the conduction edge isn't a threefold level that lies clear of the other bands, so it gets no split-off energy.", "The remaining notes are on the crystal's structure and ground state.", "In our tests on compounds of Rh, Ir, Pd, Pt or Au with oxygen or a halogen, so narrow a gap in r²SCAN+rVV10 was typically 45 to 65% narrower than HSE06's, which may itself be too wide."]}, "run_times": {"this_property": ["r²SCAN single point, 2 runs (80 atoms): 11 s (12 k-points) and 49 s (48 k-points) on 16 vCPUs (AMD EPYC).", "r²SCAN single point with band energies, 2 runs (80 atoms, 12 k-points): 30 s (bands at 37 k-points) and 49 s (bands at 82 k-points) on 16 vCPUs (AMD EPYC).", "r²SCAN+SOC single point with band energies (80 atoms, 12 k-points, with a search for the band edges over many further k-points): 63 s on 16 vCPUs (AMD EPYC).", "Together these used 54 vCPU-minutes."]}}